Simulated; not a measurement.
{"material": "Y₂In on AlN(0001)", "family": "contacts to nitride semiconductors", "design": {"semiconductor": "AlN", "face": "(0001)", "contact": "Y2In"}, "name": "Y₂In on AlN(0001)", "semiconductor": "AlN", "semiconductor_face": "(0001)", "contact": "Y2In", "contact_structure": "relaxed from COD 1539401", "contact_space_group": "P6_3/mmc", "spin": "none, so any magnetic order is left out", "terminating_element": null, "segregated_element": null, "method": "Periodic cells of alternating semiconductor and contact, each with two interfaces and its own orientation of the contact, which takes the strain. The learned potential PET-MAD chose each cell's endings and arrangement. Our DFT code then relaxed all but the semiconductor's middle in r²SCAN (PAW, 480 eV). A barrier joins r²SCAN's Fermi level to the bulk's HSE06 band edges through the electrostatic potential in that middle, with spin–orbit coupling in the valence edge. It is the named face's, and the interface energy is the mean of that face's and the opposite one's. The interface energy is against the bulk semiconductor and the strained contact, whose strain energy is the learned potential's, at the chemical potentials given, which are in the middle of any range that is left free, and against the pure element for any added atoms. That with no reservoir has each cell at the potentials that favour it least, of those that the two crystals allow. A relaxation has settled once its forces are under 0.12 eV/Å and the next step promises under 0.03 eV, or once they are under 0.35 eV/Å and two steps have gained under 0.03 eV.", "check_against_measurements": {"summary": "This method failed its comparison with measurements on such contacts. Against published electron barriers of 13 contacts on GaN and AlN, it was 1.16 eV off (root mean square), though studies of n-type and p-type layers differ by more than that among themselves. Within one study, the difference between two contacts was 1.00 eV off, which is worse than the 0.42 eV of predicting none. AlGaN₂, BN, most compounds and interface energies are unchecked. That comparison came before the search was made to favour stoichiometric faces, and a rerun of most of its cases was still worse than predicting none. The calculated gaps of GaN and AlN are 3.15 and 5.61 eV, against a measured 3.43 (Liu et al., MRS Proceedings) and 6.02 (Physical Review B 82, 075208, 2010). So these values are this method's, and aren't known to be a real contact's.", "properties": {}}, "notes": ["on this polar face the barrier is rough, as the potential's slope in the semiconductor's middle is followed in a straight line to the face", "every interface is clean and at 0 K; the search lets the outer 3 to 4 Å of each crystal mix, which for a reactive metal can take up most or all of the contact, as that may be only 11 Å thick", "the search is short and can miss the lowest arrangement, and the barriers have no image lowering or band bending", "the k-mesh is shifted to leave out the zone's centre, so states at a band's very edge aren't sampled; a negative barrier means that the Fermi level lies in the band, and its size is rough", "VASP supplied the band edges' small steps from the k-mesh to the true extrema, and the spin–orbit shift", "in choosing the cells, any more or less N than a stoichiometric face has was priced at whichever end of the semiconductor's range of chemical potentials favours it least", "the search could add or remove outer atoms, so the element that meets the contact needn't be the one that usually ends this face"], "caution": "Some of these results are doubtful; see the notes after them.", "electron_barrier_eV": 3.1, "hole_barrier_eV": 2.5, "hse06_band_gap_eV": 5.61, "interface_energy_J_per_m2": 1.32, "interface_energy_with_no_reservoir_J_per_m2": 1.45, "values_are": "means over the cells", "cells_without_a_result": 0, "barrier_standard_error_eV": 0.27, "barrier_standard_error_is": "from the 0.27 eV by which such a contact's cells usually scatter", "chemical_potentials_against_the_elements_eV": {"Al": -1.63, "N": -1.63, "Y": -0.38, "In": -0.76}, "cells": [{"contact_face": "(0001)", "contact_strains_percent": [-0.2, -0.2], "area_angstrom2": 25.1, "formula": "Al27In4N27Y9", "electron_barrier_eV": 3.1, "hole_barrier_eV": 2.5, "interface_energy_J_per_m2": 1.32, "rough_electron_barrier_at_the_opposite_face_eV": 2.77, "k_mesh": [6, 6, 1], "largest_force_eV_per_angstrom": 0.027, "relaxation_settled": true, "thickest_mixed_layer_angstrom": 1.9, "contact_atoms": 13, "contact_atoms_over_3.6_angstrom_from_the_semiconductors": 8, "structure_from_the_learned_potential": {"lattice_angstrom": [[0.0, 5.38, 0.0], [-4.659, -2.69, 0.0], [-1.548, 0.951, 38.421]], "species": ["In", "Y", "Y", "N", "N", "N", "Al", "Al", "Al", "N", "N", "N", "Al", "Al", "Al", "N", "N", "N", "Al", "Al", "Al", "N", "N", "N", "Al", "Al", "Al", "N", "N", "N", "Al", "Al", "Al", "N", "N", "N", "Al", "Al", "Al", "N", "N", "N", "Al", "Al", "Al", "N", "N", "N", "Al", "Al", "Al", "N", "N", "N", "Al", "Al", "Y", "Al", "Y", "In", "Y", "In", "Y", "Y", "In", "Y", "Y"], "cartesian_positions_angstrom": [[-4.654, 0.89, -14.117], [-3.101, 3.578, -14.107], [-1.554, 0.895, -11.836], [-3.039, 0.028, -10.301], [-0.063, 0.04, -10.301], [-1.561, 2.612, -10.302], [-1.553, 4.4, -9.655], [-4.59, -0.858, -9.654], [-3.177, 1.828, -9.655], [-1.552, 4.466, -7.768], [-4.647, -0.889, -7.768], [-3.12, 1.798, -7.768], [-0.007, 0.003, -7.168], [-3.098, 0.002, -7.168], [-1.554, 2.68, -7.168], [-3.104, -0.0, -5.276], [-0.002, 0.0, -5.277], [-1.553, 2.686, -5.276], [0.001, 1.793, -4.677], [-1.553, 4.481, -4.677], [-3.107, 1.792, -4.677], [0.0, 1.793, -2.781], [-1.553, 4.483, -2.781], [-3.106, 1.793, -2.781], [-3.106, 0.0, -2.193], [0.0, 0.0, -2.193], [-1.553, 2.69, -2.193], [-3.106, 0.0, -0.294], [0.0, 0.0, -0.294], [-1.553, 2.69, -0.294], [0.0, 1.793, 0.294], [-1.553, 4.483, 0.294], [-3.106, 1.793, 0.294], [0.0, 1.793, 2.193], [-1.553, 4.483, 2.193], [-3.106, 1.793, 2.193], [-3.106, 0.0, 2.781], [0.0, 0.0, 2.781], [-1.553, 2.69, 2.781], [-3.104, 0.001, 4.688], [-0.0, -0.002, 4.688], [-1.555, 2.691, 4.688], [-0.0, 1.794, 5.257], [-1.553, 4.483, 5.271], [-3.106, 1.793, 5.269], [-4.658, -0.896, 7.158], [-1.553, -0.896, 7.189], [-3.106, 1.794, 7.183], [-3.125, -0.006, 7.751], [0.004, 0.021, 7.751], [-1.537, 2.678, 7.751], [-3.076, 0.019, 9.655], [-0.002, 5.346, 9.655], [-1.582, 2.709, 9.654], [-1.554, -0.895, 10.076], [-3.106, 1.796, 10.152], [0.0, 1.794, 10.978], [-3.09, 1.814, 12.898], [-1.552, -0.856, 13.927], [0.002, 1.839, 14.511], [-3.102, 1.835, 15.92], [-1.541, -0.851, 17.593], [-4.649, -0.854, 17.696], [-3.099, 1.84, 19.333], [-4.648, -0.849, 21.036], [-1.544, -0.852, 21.017], [-3.099, 1.841, 22.807]]}, "structure_relaxed_in_r2scan": {"lattice_angstrom": [[0.0, 5.38, 0.0], [-4.659, -2.69, 0.0], [-1.536, 0.932, 38.421]], "species": ["In", "Y", "Y", "N", "N", "N", "Al", "Al", "Al", "N", "N", "N", "Al", "Al", "Al", "N", "N", "N", "Al", "Al", "Al", "N", "N", "N", "Al", "Al", "Al", "N", "N", "N", "Al", "Al", "Al", "N", "N", "N", "Al", "Al", "Al", "N", "N", "N", "Al", "Al", "Al", "N", "N", "N", "Al", "Al", "Al", "N", "N", "N", "Al", "Al", "Y", "Al", "Y", "In", "Y", "In", "Y", "Y", "In", "Y", "Y"], "cartesian_positions_angstrom": [[-4.661, 0.899, -14.039], [-3.107, 3.59, -14.116], [-1.552, 0.897, -11.838], [-3.039, 0.029, -10.283], [-0.058, 0.042, -10.283], [-1.56, 2.618, -10.282], [-1.549, 4.403, -9.655], [-4.59, -0.854, -9.654], [-3.176, 1.83, -9.654], [-1.552, 4.468, -7.756], [-4.647, -0.889, -7.756], [-3.118, 1.799, -7.756], [-0.006, 0.004, -7.171], [-3.099, 0.004, -7.171], [-1.553, 2.682, -7.171], [-3.104, -0.0, -5.271], [-0.001, 0.001, -5.271], [-1.554, 2.688, -5.271], [0.0, 1.794, -4.68], [-1.552, 4.483, -4.68], [-3.106, 1.793, -4.68], [0.0, 1.793, -2.781], [-1.553, 4.483, -2.781], [-3.106, 1.793, -2.781], [-3.106, 0.0, -2.193], [0.0, 0.0, -2.193], [-1.553, 2.69, -2.193], [-3.106, 0.0, -0.294], [0.0, 0.0, -0.294], [-1.553, 2.69, -0.294], [0.0, 1.793, 0.294], [-1.553, 4.483, 0.294], [-3.106, 1.793, 0.294], [0.0, 1.793, 2.193], [-1.553, 4.483, 2.193], [-3.106, 1.793, 2.193], [-3.106, 0.0, 2.781], [0.0, 0.0, 2.781], [-1.553, 2.69, 2.781], [-3.105, 0.002, 4.68], [0.0, -0.001, 4.68], [-1.556, 2.691, 4.68], [-0.0, 1.794, 5.262], [-1.553, 4.484, 5.273], [-3.106, 1.794, 5.277], [-4.659, -0.895, 7.154], [-1.554, -0.895, 7.175], [-3.107, 1.795, 7.183], [-3.121, -0.01, 7.762], [-0.004, 0.019, 7.761], [-1.537, 2.685, 7.761], [-3.065, 0.022, 9.654], [-0.006, 5.336, 9.652], [-1.59, 2.718, 9.651], [-1.554, -0.895, 10.16], [-3.106, 1.796, 10.137], [-0.001, 1.794, 10.945], [-3.103, 1.815, 12.87], [-1.543, -0.872, 13.841], [0.011, 1.814, 14.564], [-3.091, 1.824, 15.923], [-1.544, -0.875, 17.526], [-4.648, -0.872, 17.736], [-3.09, 1.828, 19.321], [-4.641, -0.856, 21.061], [-1.536, -0.857, 20.992], [-3.095, 1.823, 22.811]]}}], "notes_on_the_results": {"notes": ["in its cell the two crystals have mixed, so the interface isn't abrupt: the barrier there is that of the mixed layer found, and not of the contact's own crystal and face, and the interface energy includes the heat of that reaction, as far as this thin cell and short search let it go", "the search could add or remove atoms at the chemical potentials given, as if from a reservoir, and the interface energy includes what that gained; had the two crystals been their only source, with pure elements left over, the same cells would give 1.45 J/m², or less if those elements reacted in turn"]}, "run_times": ["structure search with the learned potential PET-MAD (67 atoms): 348 s on 16 vCPUs (AMD EPYC).", "r²SCAN relaxation in our DFT code (67 atoms): 87 s on 16 vCPUs (AMD EPYC).", "r²SCAN single point in our DFT code (67 atoms): 79 s on 16 vCPUs (AMD EPYC)."]}